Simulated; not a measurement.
{"formula": "EuMgPd", "space_group": "Pnma", "property": "electric field gradients and quadrupole couplings", "method": {"name": "r²SCAN", "program": "our DFT code", "known_error": "In our tests on 74 crystals, none a known magnet or with a U, 83 quadrupole couplings lay typically 10% from the measured ones, but small ones can be far off, and in four salts with nearly degenerate d orbitals Fe's Mössbauer splittings were mostly 1.6 to 3 times too large."}, "notes": ["The gradients are for atoms at rest. Vzz is the tensor's principal value of largest size. A coupling is the size of eQVzz/h, for the isotope's tabulated quadrupole moment Q (Stone, IAEA, INDC(NDS)-0833, 2021).", "Spin–orbit coupling is left out, which can move the gradients at and beside Eu. In our tests it moved some heavy elements' by next to nothing, and Bi's in Bi₂Se₃ by over half.", "The gradient at Pd is what is left of large parts that cancel. In our repeats of gradients over 0.3 × 10²¹ V/m² that passed our other checks, our DFT code's and VASP's sizes differed by over a quarter at 3 of 36 sites of Pd and 12 of 55 of Pt.", "We haven't compared a gradient at Eu with measurement, so the known error doesn't cover it.", "The gradients are those of the magnetic state, whose order, uneven filling of the orbitals or slight distortion can give a site a gradient or an asymmetry that the structure's symmetry forbids. Where it makes a site's atoms differ, the largest is given. An NQR line leaves out the hyperfine field of that order, which would split it.", "The remaining notes are on the crystal's structure and ground state.", "r²SCAN puts Eu's filled 4f levels too high, which narrows the gap of a compound of divalent Eu or closes it, and its volume can be 5% too small.", "r²SCAN can choose the wrong magnetic order in a metal."], "caution": "Some of these results are doubtful; see the notes after them.", "values": {"sites": {"Eu": {"Vzz_1e21_V_per_m2": 6.78, "asymmetry": 0.22, "isotope": "151Eu", "quadrupole_coupling_size_MHz": 148, "highest_NQR_line_MHz": 44.0}, "Mg": {"Vzz_1e21_V_per_m2": -0.2, "asymmetry": 0.4, "Vzz_axis": "at 60° to its shortest bond (to Pd)", "isotope": "25Mg", "quadrupole_coupling_size_MHz": 0.976, "highest_NQR_line_MHz": 0.284}, "Pd": {"Vzz_1e21_V_per_m2": -6.19, "asymmetry": 0.59, "isotope": "105Pd", "quadrupole_coupling_size_MHz": 98.8, "highest_NQR_line_MHz": 28.0}}}, "structure": {"cell": {"a": 7.458, "b": 4.361, "c": 8.638}, "sites": [["Eu", "4c", 0.0336, 0.25, 0.1764], ["Mg", "4c", 0.1352, 0.25, 0.5597], ["Pd", "4c", 0.2703, 0.25, 0.8756]], "relaxed_in": "r²SCAN", "starting_structure": "a measured one from the Crystallography Open Database"}, "ground_state": {"method": "r²SCAN", "program": "our DFT code", "energy_above_hull_meV_per_atom": 0, "magnetic_order": "ferromagnetic", "kind_of_order_is_decided_in_this_method": false}, "notes_on_the_results": {"notes": ["At Mg, a coarser mesh of k-points changes the gradient by 7%.", "At Eu and Pd, a coarser mesh of k-points may change the gradient by up to a quarter, or by 0.04 × 10²¹ V/m² where it is small.", "The remaining notes are on the crystal's structure and ground state.", "Learned potentials relaxed some other structures of this formula and put them higher, and DFT didn't calculate them, so one may still be lower.", "The magnetic order is undecided, since the lowest states are too close to rank with confidence."]}, "run_times": {"this_property": ["Our DFT code, r²SCAN single point with electric field gradients, 2 runs (12 atoms, spin-polarised): 52 s (320 k-points) and 85 s (660 k-points) on 16 vCPUs (AMD EPYC)."]}}